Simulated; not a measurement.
{"formula": "Cu2CdGeSe4", "space_group": "I-42m", "property": "vacancy", "of": {"defect": "Cd vacancy", "charge": 0}, "method": {"name": "r²SCAN supercell, relaxed in a fixed cell", "program": "dft", "known_error": "In 25 pure metals the vacancy's energy was 0.3 eV from the measured one on average and up to 1.1 eV off, and five vacancies other than O's in compounds with a gap were 0.2 to 1.1 eV too low; no alloy or metallic compound was checked, and of magnetic compounds only two oxides, whose O vacancies were 0.3 and 0.9 eV too high."}, "notes": ["It is in a supercell of 64 atoms that repeats every 11.5 Å.", "In the compound the chemical potential of Cd is at most its element's, and wherever it is lower, the vacancy costs less by as much.", "This functional tends to spread holes that may really be localised, with a distortion and a deep level, and no starting structure was made to localise a single one.", "Only the neutral defect was calculated, though in a crystal with a gap a charged one may cost less.", "The remaining notes are on the crystal's structure and ground state.", "r²SCAN puts Cu's and Ag's filled d levels too high, so such a compound's gap is typically 0.6 to 1.1 eV too narrow, and can close."], "caution": "Some of these results are doubtful; see the notes after them.", "values": {"formation_energy_with_its_atom_put_in_its_element_eV": 1.52, "the_same_with_no_atom_moved_eV": 2.0, "element_as": "hcp Cd (space group P6_3/mmc)", "change_of_net_moment_muB": 0.0}, "structure": {"cell": {"a": 5.773, "c": 11.081}, "sites": [["Cu", "4d", 0, 0.5, 0.25], ["Cd", "2a", 0, 0, 0], ["Ge", "2b", 0, 0, 0.5], ["Se", "8i", 0.2307, 0.2307, 0.3648]], "relaxed_in": "r²SCAN", "starting_structure": "a calculated one from the Materials Project"}, "ground_state": {"method": "r²SCAN", "program": "dft", "energy_above_hull_meV_per_atom": 3, "magnetic_order": "none"}, "notes_on_the_results": {"notes": ["Relaxing moves the nearest atoms: 4 Se by 0.22 Å inwards.", "The crystal's gap in r²SCAN is 0.16 eV, and the vacancy leaves 2.0 holes in the valence band or near it. Electrons or holes crowd the band of so small a cell, and an estimate of that, 0.22 eV, has been taken off the energy. Even so, the vacancy's energy can lie 0.5 eV from a lone one's.", "A learned potential (PET-OMat) gave DFT its first guess, and found no other low minimum by pushing the atoms around this vacancy. Two further starting structures for DFT had a new bond between two of the vacancy's anions. Those gave no clearly lower form.", "The remaining notes are on the crystal's structure and ground state.", "An estimate puts this formula's other structure higher. It rests on a stored DFT result in the DFT code's r²SCAN+rVV10, shifted by a fit to the scale of the DFT code's r²SCAN. Only the shift depends on a structure that a learned potential relaxed."]}, "run_times": {"this_property": ["The learned potential PET-OMat, relaxations of a supercell with a vacancy (63 atoms, 1 defect position): 27 s on 16 vCPUs (AMD EPYC).", "r²SCAN relaxation in a fixed cell, 4 runs (9 k-points): from 53 s (64 atoms, 5 steps) to 2.1 min (63 atoms, 8 steps) on 16 vCPUs (AMD EPYC), summing to 6.1 min.", "r²SCAN single point, 7 runs (63 atoms): from 67 s to 95 s (both of those: 9 k-points, spin-polarised) on 16 vCPUs (AMD EPYC), summing to 9.8 min.", "r²SCAN single point, 2 runs: 10 s (8 atoms, 72 k-points) and 1.8 min (63 atoms, 9 k-points) on 4 vCPUs (AMD EPYC).", "Together these used 4.5 vCPU-hours.", "Its runs, timed or not, include those on the perfect crystal, but not any shared ones behind its element's energy."]}}